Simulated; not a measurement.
{"property": "adsorption energy", "adsorbate": "C4F6", "adsorbate_name": "hexafluorobutadiene", "adsorbate_formula": "C4F6", "surface": "bare monoclinic HfO₂(-111)", "series": ["Adsorption of the fluorocarbons on bare monoclinic HfO₂(-111), changing the carbon frame", "Adsorption of C4F6 on bare oxides, changing the oxide", "Adsorption of C4F6 on monoclinic HfO₂(-111), changing how the surface is ended"], "definition": "The energy of the slab with one adsorbate, less those of the relaxed clean slab and the free adsorbate, so that a negative one means binding. It has no zero-point, thermal or spin–orbit term.", "method": "Plane-wave PAW DFT, with a dipole correction and Gaussian smearing of 0.01 eV, extrapolated to none. r²SCAN+rVV10 relaxed the slabs at a cutoff of 570 eV with the Γ point. rev-vdW-DF2, RPBE-D3, HSE06-D3 and ωB97M-V are self-consistent single points on those structures, at 510 eV (570 for ωB97M-V). D3 is the dftd3 library's, with zero damping for RPBE and Becke–Johnson damping for HSE06. The free adsorbate is in a box, at Γ, relaxed from a conformer that the learned potential OrbMol chose. The DFT code's cutoffs are the middle of a smooth edge, and its single points have its search for lower electronic states. The slab's runs have no spin, and that with the adsorbate was tested for a magnetic state.", "slab": "The slab was cut from the bulk crystal, with 3 trilayers, of which the lowest is held. Its back is bare and relaxed. Its cell has 72 O and 36 Hf, and one adsorbate on one side, which is 0.76 per nm².", "search": "The learned potential PET-MAD with D3 and another learned potential proposed poses from 240 starts and 64 further moves. DFT took a few steps in 13 trials, and went on to relax 5. The search was for the whole molecule, and didn't look for its reactions, whose products may lie much lower. Starts were put in contact, so a barrier may lie between the gas and a structure here.", "known_errors": "Against 25 measured energies of small molecules on bare MgO, TiO₂ and ZnO, r²SCAN+rVV10 passed our check. It missed them by 0.12 eV on average (20% of their mean), always binding too strongly, and changes between like cases by 0.08 eV (23%). The other methods' errors in the energies were 9% in rev-vdW-DF2, 17% in RPBE-D3, 24% in HSE06-D3 and 19% in ωB97M-V. None of those adsorbates had F, so this case counts as unchecked. In 76 adsorptions of molecules on silicon and, less often, its oxide and nitride, mostly weak ones, the mean differences from our values corrected to CCSD(T) were 8% (0.05 eV) for r²SCAN+rVV10, 10% for rev-vdW-DF2, 12% for ωB97M-V, 15% for RPBE-D3 and 17% for HSE06-D3. In 70 random cases, two searches that were at least as thorough as this one differed by over 0.05 eV in five (by up to 1.2 eV, or about 50%), and in a sixth only one of them found a minimum with the molecule whole. So a lower structure is missed in a few per cent or more. In 25 cases, 1.3 to 2 times the area moved the energy by 0.02 eV on average (1%), and 0.19 at most. In 27 cases on nine crystalline faces, a slab half as thick again moved it by 0.01 eV on average (1%) and 0.08 at most, but on rutile TiO₂(110) the thickness moved it by up to 0.3 eV (12%).", "adsorption_energy_eV": {"r²SCAN+rVV10": -2.05, "rev-vdW-DF2": -1.53, "RPBE-D3": -1.08, "HSE06-D3": -1.85, "ωB97M-V": -2.19}, "agreement": "The 5 functionals agree on the sign. They span 1.11 eV, or 54% of r²SCAN+rVV10's value.", "lower_product_from_another_start": {"about": "So in r²SCAN+rVV10 the whole adsorbate is at best metastable. The barrier to this wasn't calculated and may be high, and other products may lie lower.", "binding": "It is split into C4F5 (bonded to the surface's Hf and O) and F (bonded to the surface's Hf). Within the adsorbate 1 C–F bond opened.", "energy_from_the_same_zero_eV": {"r²SCAN+rVV10": -2.99, "rev-vdW-DF2": -2.55, "RPBE-D3": -2.24, "HSE06-D3": -2.77, "ωB97M-V": -3.04}}, "log10_of_the_desorption_rate_per_s": {"about": "Only an estimate, which takes the binding energy for the barrier. Its prefactor of 1e16 per second is assumed, and could be off by two or three powers of ten. Each 0.1 eV of error in the energy is about another, and r²SCAN+rVV10 mostly binds too strongly, so the true rate is probably higher, and may lie outside the range. A reaction may come first.", "150 °C": {"r²SCAN+rVV10": -8, "range_over_the_functionals": [-10, 3]}, "300 °C": {"r²SCAN+rVV10": -2, "range_over_the_functionals": [-3, 7]}}, "in_r²SCAN+rVV10": {"geometry": {"about": "A bond here is a distance within 0.4 Å of the sum of two covalent radii, or 0.3 Å with H.", "binding": "1 of its C is bonded to 1 Hf of the surface; 1 of its C is bonded to 1 O of the surface; 1 of its F is bonded to 1 Hf of the surface.", "bonds_to_the_surface": {"adsorbate C (which had bonds to 1 C and 2 F) to surface Hf (which had bonds to 6 O)": {"ang": [2.39], "bond_index_ICOBI": [0.53]}, "adsorbate C (which had bonds to 1 C and 2 F) to surface O (which had bonds to 2 Hf)": {"ang": [1.34], "bond_index_ICOBI": [1.06]}, "adsorbate F (which had bonds to 1 C) to surface Hf (which had bonds to 6 O)": {"ang": [2.4], "bond_index_ICOBI": [0.2]}}, "height_of_its_lowest_C_over_the_outermost_O_ang": 0.86, "its_most_changed_bonds_free_and_adsorbed_ang": {"C–C": [[1.333, 1.517], [1.333, 1.486], [1.437, 1.338]], "C–F": [[1.312, 1.461], [1.308, 1.372], [1.309, 1.369], [1.312, 1.364]]}, "largest_move_in_the_slab_but_for_H_ang": {"O": 0.39}, "shortest_distance_to_its_periodic_images_ang": 7.4}, "parts_of_the_energy_eV": {"straining_the_slab": 2.17, "straining_the_adsorbate": 3.53, "joining_the_two_in_those_shapes": -7.75}, "rVV10's_term_within_the_whole_eV": -0.6, "bader_charges_e": {"net_on_the_adsorbate's_atoms": -0.2, "at_its_closest_bonds_before_and_after": {"adsorbate C (which had bonds to 1 C and 2 F)": [1.26, 0.76], "surface O (which had bonds to 2 Hf)": [-1.25, -1.3], "adsorbate F (which had bonds to 1 C)": [-0.67, -0.67], "surface Hf (which had bonds to 6 O)": [2.69, 2.65]}}, "dipole_of_the_free_adsorbate_debye": 1.0, "shift_of_the_vacuum_level_on_adsorption_eV": 0.52, "other_relaxed_structures": [{"binding": "1 of its C is bonded to 1 O of the surface; 1 of its C is bonded to 1 Hf of the surface; 1 of its F is bonded to 1 Hf of the surface.", "closest_bonds": ["adsorbate C (which had bonds to 1 C and 2 F) to surface O (which had bonds to 2 Hf), 1.34 Å", "adsorbate C (which had bonds to 1 C and 2 F) to surface Hf (which had bonds to 6 O), 2.44 Å"], "energy_from_the_same_zero_eV": -1.97}], "structure": {"about": "In Å, from the slab's nearest atom, with z along the outward normal.", "cell_ang": [[11.87, 0.0, 0.0], [-4.945, 11.033, 0.0], [0.0, 0.0, 30.0]], "adsorbate": ["F 0.42 -4.52 1.64", "C 0.49 -3.43 0.81", "F -0.87 -2.90 0.83", "C 1.36 -2.41 1.45", "F 2.59 -2.95 1.66", "C 1.27 -1.10 1.70", "F 2.37 -0.49 2.16", "C 0.17 -0.12 1.33", "F 0.51 1.09 1.86", "F -1.02 -0.44 1.91"], "nearest_atoms_of_the_slab": ["O 0.00 0.00 0.00", "Hf 1.02 -4.14 -1.42", "Hf -2.11 -2.94 -1.23", "O -0.16 -2.30 -1.59", "O -0.94 -4.71 -1.23", "O 2.94 -0.80 -0.59", "O 2.98 -4.61 -0.70", "Hf 4.12 -2.72 -0.93", "O -2.71 -0.80 -0.64", "Hf -1.64 1.03 -1.06", "O -3.32 -4.50 -0.52", "Hf 1.19 -0.79 -1.71", "O -0.23 2.61 -0.96", "O -0.68 -7.20 -0.09", "O 5.65 -3.58 -0.06", "O 2.26 -2.60 -2.22"]}}, "orbital_levels_from_the_vacuum_eV": {"about": "A thin slab's edges differ from a thick crystal's, and may be those of either face. An empty level within 1.2 eV of the vacuum is left out.", "r²SCAN+rVV10": {"clean_slab_over_the_whole_zone": {"highest_filled": -6.84, "lowest_empty": -2.36}, "free_adsorbate": {"highest_filled": -6.39, "lowest_empty": -1.8}, "clean_slab_on_the_mesh": {"highest_filled": -6.86, "lowest_empty": -2.3}, "with_the_adsorbate_on_the_mesh": {"highest_filled": -6.67, "lowest_empty": -2.93, "shares_of_those_on_the_adsorbate": [0.79, 0.15]}}, "HSE06": {"clean_slab_over_the_whole_zone": {"highest_filled": -7.52, "lowest_empty": -1.91}, "free_adsorbate": {"highest_filled": -7.12, "lowest_empty": -1.49}, "with_the_adsorbate_on_the_mesh": {"highest_filled": -7.31, "lowest_empty": -2.52, "shares_of_those_on_the_adsorbate": [0.79, 0.17]}}}, "runs_below": "They are those on the slab with its adsorbate, and any that ran out of memory. The references' had like inputs, and are left out with their warnings. The first steps were stopped after six on purpose, which the DFT code can call a failure.", "run_times": ["relaxations with a learned potential, and not DFT (118 atoms): 32 s on one shared H100.", "search for poses with the learned potential PET-MAD-S 1.6.0 and D3 (118 atoms): 1,824 s on 16 vCPUs (AMD EPYC).", "r²SCAN+rVV10 first steps from several poses in the DFT code, 4 runs (118 atoms): 277 to 792 s each on 8 vCPUs (AMD EPYC, Intel Xeon).", "r²SCAN+rVV10 relaxation, 5 runs (118 atoms): 138 to 663 s each on 8 vCPUs (AMD EPYC).", "run in the DFT code that needed more memory: 311 s on 8 vCPUs (AMD EPYC).", "r²SCAN+rVV10 single point (118 atoms): 630 s on 16 vCPUs (AMD EPYC).", "r²SCAN+rVV10 single point, 2 runs (118 atoms): 725 to 785 s each on 8 vCPUs (AMD EPYC).", "rev-vdW-DF2 and RPBE single points, 2 runs (118 atoms): 93 to 95 s each on 8 vCPUs (AMD EPYC).", "HSE06 single point, 2 runs (118 atoms): 16 to 17 s each on one H200.", "ωB97M-V single point, 2 runs (118 atoms): 38 to 40 s each on one H200."]}